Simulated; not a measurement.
{"formula": "TlV3O8", "space_group": "P2_1/m", "property": "Bader charges", "method": {"name": "r²SCAN, with Bader's analysis of the density", "program": "our DFT code", "known_error": "In our tests on over 100 crystals, our DFT code's and VASP's mean charges of an element differed by 0.01 e in the median, and by about 0.3 e at most, in perchlorates, where our DFT code's match a calculation with all the electrons."}, "notes": ["Sites are numbered by element in the order of the structure's list, and are given only where an element's atoms differ by 0.05 e or more.", "A Bader charge is not an oxidation state: in a salt it's usually smaller, and in an alloy it also counts how the atoms share the space.", "Our own script averages the atoms' charges, and gives any maximum of the density on a bond between two like atoms of a non-metal or metalloid to those atoms.", "The values leave out spin–orbit coupling.", "The remaining notes are on the crystal's structure and ground state.", "The gap in r²SCAN is typically 20 to 30% too narrow, by our tests."], "caution": "The crystal's structure or ground state is in some doubt; see the notes after the results.", "values": {"mean_charges_e": {"Tl": 0.9, "V": 2.29, "O": -0.97}, "charges_of_unlike_sites_e": {"O1": -1.11, "O2": -0.79, "O3": -1.01, "O4": -1.11, "O5": -0.81}, "mean_basin_volumes_Å3": {"Tl": 29.4, "V": 6.8, "O": 14.3}}, "structure": {"cell": {"a": 5.016, "b": 8.409, "c": 7.85, "beta": 98.09}, "sites": [["Tl", "2e", 0.0274, 0.25, 0.4418], ["V", "2e", 0.0746, 0.25, 0.9291], ["V", "4f", 0.4442, 0.5544, 0.1838], ["O", "2e", 0.4114, 0.25, 0.7454], ["O", "2e", 0.8896, 0.25, 0.0777], ["O", "4f", 0.1207, 0.6005, 0.2262], ["O", "4f", 0.3185, 0.0879, 0.9946], ["O", "4f", 0.4232, 0.5634, 0.6688]], "relaxed_in": "r²SCAN", "starting_structure": "a measured one from the Crystallography Open Database"}, "ground_state": {"method": "r²SCAN", "program": "our DFT code", "energy_above_hull_meV_per_atom": 0, "magnetic_order": "none"}, "notes_on_the_results": {"notes": ["The remaining notes are on the crystal's structure and ground state.", "Learned potentials relaxed some other structures of this formula and put them higher, and DFT didn't calculate them, so one may still be lower."]}, "run_times": {"this_property": ["Our DFT code, r²SCAN single point with Bader charges (24 atoms, 144 k-points): 19 s on 16 vCPUs (AMD EPYC)."]}}